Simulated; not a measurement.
{"formula": "RhPt3", "space_group": "Pm-3m", "property": "optical response and colour of a metal", "method": {"name": "r²SCAN", "program": "dft", "known_error": "In our tests on 21 metals, its reflectance near 633 nm missed the measured one by 4 percentage points in the median, but by 19 to 28 in copper, TiN and AuAl₂, and in an earlier test by 38 in VN."}, "notes": ["The spectrum is that of independent particles, without local fields or spin–orbit coupling. The free electrons' damping isn't calculated, but taken as 0.1 eV. The transitions between bands are smeared by 0.1 eV, and their lifetimes, which would smooth peaks and dips, are left out.", "A reflectance is a flat surface's at normal incidence, and the colour is that of its mirror reflection in daylight. They and ε are means over polarisations. The film is free-standing and has that mean ε, and the sunlight is AM1.5G. The sphere is far smaller than the wavelength, and a value for a range is a mean over photon energy.", "These are the figures of the magnetic order that is given, and can change much with that order. The plasma energy and colour can be far off if the moments are false.", "The lowest plasmon is taken as the first energy at which ε₁ rises through zero with an ε₂ under 2, or under 5 if that zero is sharp.", "The remaining notes are on the crystal's structure and ground state.", "The magnetic orders were compared without spin–orbit coupling, which is strong on Rh, and can change which is lowest."], "caution": "The crystal's structure or ground state is in some doubt; see the notes after the results.", "values": {"unscreened_plasma_energy_of_free_electrons_eV": 8.0, "lowest_plasmon_eV": null, "interband_onset_eV": null, "reflectance_percent": {"450 nm": 73, "550 nm": 75, "633 nm": 76, "650 nm": 76}, "permittivity_at_633_nm": {"ε1": -22, "ε2": 26}, "interband_ε2": {"0.5 eV": 91, "0.75 eV": 63, "1 eV": 51, "1.25 eV": 41, "1.5 eV": 34, "2 eV": 25, "3 eV": 12, "5 eV": 4.3}, "plasmonic_quality_−ε1/ε2_at_633_nm": 0.87, "colour_CIELAB": {"L*": 89, "a*": 0, "b*": 2, "C*": 2}, "sunlight_absorbed_by_an_opaque_piece_percent": 21, "daylight_through_a_10_nm_film_percent": 14, "absorption_of_a_small_sphere_in_water_um2_per_um3": {"400 to 700 nm": 9.7, "700 to 1350 nm": 2.0}, "mean_interband_ε2_from_800_to_2500_nm": 53}, "structure": {"cell": {"a": 3.913}, "sites": [["Rh", "1a", 0, 0, 0], ["Pt", "3c", 0, 0.5, 0.5]], "relaxed_in": "r²SCAN", "starting_structure": "a calculated one from the Materials Project"}, "ground_state": {"method": "r²SCAN", "program": "dft", "energy_above_hull_meV_per_atom": 10, "magnetic_order": "ferromagnetic"}, "notes_on_the_results": {"notes": ["The mean ε₁ first rises through zero at 6.75 eV, but with an ε₂ of 3.4 that is too damped to count as a plasmon. With such a loss a zero counts only if its width is under a fifth of its energy, and this one's width is 3.41 eV. The mean ε has no plasmon up to 24 eV.", "The mean ε₂ of the transitions between bands is already over 1 at 0.3 eV, the lowest energy that is looked at, so no onset is given.", "The absorption of a small sphere of it in water has no strong, clear peak between 0.5 and 5 eV, but rises to 122 μm² per μm³ by 5 eV. The sphere's plasmon needs ε₁ near −3.5 and a small ε₂.", "The remaining notes are on the crystal's structure and ground state.", "The crystal lies 10 meV per atom above another structure of this formula, one from the Materials Project in space group I4/mmm.", "DFT often gives a metal weak moments that the real one lacks, so this one's may not be real.", "Spin–orbit coupling takes the ground state's largest spin moment from 0.74 to 0.34 μB."]}, "run_times": {"this_property": ["r²SCAN single point with independent-particle optics (4 atoms, 3,456 k-points, 77 bands, k·p interpolation between the k-points, spin-polarised): 1.9 min on 4 vCPUs (AMD EPYC)."]}}